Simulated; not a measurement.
{"formula": "CuMoO3F2", "space_group": "P2_1/m", "property": "magnetic ground state among collinear orders", "method": {"name": "r²SCAN", "program": "dft", "known_error": "On insulators without a U in our tests, it told rightly whether a magnet has a net moment or is an antiferromagnet in 124 of 135, missed measured ordered moments by 0.4 μB on average, and gave an order to 9 of 22 that really have none. Its competing phases and elements may have used one too. Put on one zero, their energies agreed within 0.13 meV per atom in nine of ten, but about one magnetic run in fifty ended in another state."}, "notes": ["The moments are spins alone, and a site's is that within a sphere whose radius is about 0.4 of its atom's shortest bond.", "A label such as O2 counts that element's sites, in the structure's order."], "caution": "Some of these results are doubtful; see the notes after them.", "structure": {"cell": {"a": 3.656, "b": 9.633, "c": 5.223, "beta": 105.74}, "sites": [["Cu", "2a", 0, 0, 0], ["Mo", "2e", 0.2147, 0.25, 0.5277], ["O", "2e", 0.7442, 0.25, 0.6191], ["O", "4f", 0.1247, 0.1106, 0.3097], ["F", "4f", 0.3402, 0.1085, 0.8577]], "relaxed_in": "r²SCAN", "starting_structure": "a calculated one from the Open Quantum Materials Database"}, "values": {"magnetic_order": "antiferromagnetic", "kind_of_order_is_decided_in_this_method": true, "net_moment_μB_per_formula_unit": 0.0, "site_moments_μB": {"Cu": [0.74, -0.74], "O2": [0.05, -0.05], "F": [0.06, -0.06]}, "list_of_orders": [{"order": "the ground state's order (spins opposed in none of the Cu–Cu pairs at 3.66 Å, none at 4.82 Å and all at 5.22 Å)", "energy_meV_per_magnetic_atom": -2.0}, {"order": "spins opposed in all of the Cu–Cu pairs at 3.66 Å, none at 4.82 Å and all at 5.22 Å", "energy_meV_per_magnetic_atom": -1.0}, {"order": "spins opposed in none of the Cu–Cu pairs at 3.66 Å, half at 4.82 Å and all at 5.22 Å", "energy_meV_per_magnetic_atom": -0.3}, {"order": "parallel spins", "energy_meV_per_magnetic_atom": 0}]}, "ground_state": {"method": "r²SCAN", "program": "dft", "energy_above_hull_meV_per_atom": 0}, "notes_on_the_results": {"notes": ["By their coarse meshes of k-points, the list's energies can be several meV off.", "Spins are parallel out to 4.82 Å, and opposed in all of the Cu–Cu pairs at 5.22 Å and in all at 5.50 Å. The spins form alternating (001) layers, 5.0 Å apart.", "This is the lowest state found from 13 collinear starts. The list's distances and energies, per Cu, are from rougher runs with fewer k-points, on the structure relaxed from parallel spins. With the full k-points, and relaxed only where that promised a gain, this state lies 2.0 meV per Cu below parallel spins. Relaxing this order promised next to no gain, so its structure is the one to which the parallel start relaxed. The list leaves out further states, from 0.0 up.", "Without a U, the gap in r²SCAN of a compound with moments on an open d shell can be several times too narrow."]}}